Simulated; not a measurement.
{"formula": "Nb4VS8", "space_group": "P6_3/mmc", "property": "magnetic moments under pressure", "method": {"name": "r²SCAN, from cells of slightly less and more volume with the shape and atoms relaxed, at 0 K", "program": "dft", "known_error": "In our tests of r²SCAN on three strongly magnetic metals, the net moment's fall with pressure was within 12% of the measured one in two of them, but three times too small in YFe₂, and in 29 crystals whose d ln m/d ln V was 1 or more, another meta-GGA found no magnetic order in half, and typically differed by a factor of two in the rest."}, "notes": ["The remaining notes are on the crystal's structure and ground state.", "Without a U, r²SCAN can turn an insulating sulfide or selenide with moments into a metal, as r²SCAN did GaV₄S₈ in our tests, though most such metals had no gap in HSE06 either.", "r²SCAN can give a metal moments that are too large, or that the real one lacks, and can choose the wrong order."], "caution": "The crystal's structure or ground state is in some doubt; see the notes after the results.", "values": {"log_moment_slope_with_log_volume": 1.08, "hydrostatic_bulk_modulus_GPa": 84.5}, "structure": {"cell": {"a": 6.685, "c": 12.232}, "sites": [["Nb", "2b", 0, 0, 0.25], ["Nb", "6h", 0.4947, 0.9894, 0.25], ["V", "2a", 0, 0, 0], ["S", "4f", "1/3", "2/3", 0.1208], ["S", "12k", 0.1661, 0.3322, 0.6224]], "relaxed_in": "r²SCAN", "starting_structure": "a calculated one from the Materials Project"}, "ground_state": {"method": "r²SCAN", "program": "dft", "energy_above_hull_meV_per_atom": 0, "magnetic_order": "ferromagnetic", "kind_of_order_is_decided_in_this_method": false}, "notes_on_the_results": {"notes": ["With 2% less and more volume (steps of 0.02 in ln V), and the shape and atoms relaxed, in the same magnetic order, the pressure changes by +1.78 and −1.60 GPa, which is a bulk modulus of 84.5 GPa. Each 1% of volume changes a by 0.26% and c by 0.49%.", "The integral of the spin density's size, which is 0.20 μB per atom, changes by −2.11% when squeezed and by +2.19% when stretched, so d ln m/d ln V is 1.08. The net moment changes by −0.016 and +0.024 μB per formula unit.", "The remaining notes are on the crystal's structure and ground state.", "The magnetic order is undecided, since the lowest states are too close to rank with confidence."]}, "run_times": {"this_property": ["r²SCAN relaxation in a fixed cell, 6 runs (26 atoms, 180 k-points, spin-polarised): from 51 s (2 steps) to 2.2 min (5 steps) on 16 vCPUs (AMD EPYC), summing to 8.2 min."]}}